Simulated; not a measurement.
{"formula": "AgIr(SO4)2", "space_group": "C2/m", "property": "point defect", "of": {"defect": "interstitial H"}, "method": {"name": "r²SCAN supercell at one k-point, searched from several starting structures in PBEsol, corrected for its size, and set against HSE06's band edges", "program": "VASP 6.6.1, with our DFT code for the band edges and the permittivity, and pydefect 0.10.1 for the correction"}, "notes": ["Charges from +1 to −1 were calculated, in a supercell of 96 atoms whose images lie 10.5 Å apart. There, at one mean-value k-point, away from Γ, VASP relaxed twelve defect structures with PBEsol, and then, with r²SCAN, the best at each charge that the defect held. A relaxation stops, often at its first step in the second functional, once it is predicted to gain under 4 meV more in the first or 8 meV in the second, and that gain is counted. One that runs out of steps may have up to 50 meV left. The size correction (after Kumagai and Oba) uses a static permittivity of 5.0 to 9.9 by axis.", "H₂ and O₂ are taken as no richer than at 1000 K and 1 bar, and all else is at 0 K. Steam and hydrogen's other gaseous compounds are counted only as solids at 0 K, so in a crystal that hydrogen reduces easily the true formation energy is higher.", "Only its likeliest places were calculated, so a lower one may have been missed. Only the nearest neighbours are listed, so longer bonds may be left out. In such a compound of Ir, HSE06's gap may be too wide as well as too narrow, and the levels' depths err with it. The edges' error also passes into the formation energies of charged states, and of those with a shallow or localised carrier.", "The remaining notes are on the crystal's structure and ground state.", "r²SCAN puts Cu's and Ag's filled d levels too high, so such a compound's gap is typically 0.8 to 1.5 eV too narrow, and can close."], "structure": {"cell": {"a": 7.971, "b": 5.164, "c": 7.334, "beta": 93.21}, "sites": [["Ag", "2a", 0, 0, 0], ["Ir", "2c", 0, 0, 0.5], ["S", "4i", 0.3666, 0, 0.7143], ["O", "4i", 0.2544, 0, 0.5464], ["O", "4i", 0.2884, 0, 0.8865], ["O", "8j", 0.0209, 0.2643, 0.2932]], "relaxed_in": "r²SCAN", "starting_structure": "a calculated one, made by putting other elements into a structure from the Materials Project or the Crystallography Open Database and relaxing it with the learned potential PET-OMat"}, "values": {"host_band_gap_eV": 3.62, "stable_charges": [1, -1], "further_charges_may_be_stable": true, "transition_levels": [{"charges": "+1/-1", "above_valence_band_eV": 1.94, "below_conduction_band_eV": 1.68}], "formation_energy_with_fermi_level_at_valence_band_top_eV": {"+1": 0.41, "0": 2.42, "-1": 4.29}, "formation_energy_with_fermi_level_in_mid_gap_eV": 2.22, "growth_for_these_energies": {"favours_the_defect": "most", "chemical_potentials_from_elements_at_0_K_eV": {"H": -1.1}, "in_equilibrium_with": ["solid IrO₂ from the Materials Project", "solid Ir₂S₃ from the Materials Project", "solid Ag₂S₂O₇ from the Materials Project", "solid H₂SO₄ from the Materials Project"]}, "capture_of_a_carrier": {"charge_before": -1, "captures": "hole", "zero_phonon_line_eV": 1.87, "relaxation_energy_eV": 0.84, "mean_phonon_energy_meV": null, "huang_rhys_factor": null, "classical_barrier_to_nonradiative_capture_eV": null, "emission_peak_if_radiative_eV": 1.04, "emission_width_at_300_K_eV": 0.52}}, "ground_state": {"method": "r²SCAN", "program": "our DFT code", "energy_above_hull_meV_per_atom": 0, "magnetic_order": "none"}, "notes_on_the_results": {"notes": ["Aligned by the mean electrostatic potential, HSE06's valence-band top lies 0.92 eV below r²SCAN's, and its conduction-band bottom 0.59 eV above r²SCAN's, whose gap is 2.11 eV with the supercell's settings. These values leave out spin–orbit coupling, which hardly changes the ground state's gap. Unless it is said below, a deep level stays put while those edges move, so its depth changes by that edge's shift.", "The level (+1/−1) takes more than one electron at once, but there the charge 0 lies 0.07 eV higher, so near that a negative U isn't shown.", "At a charge of +1, it has 1 O at 1.03 Å. At a charge of −1, it has 1 O at 0.97 Å, and one O atom has moved 1.4 Å away from it.", "From H₂ gas at 1000 K and 1 bar, whatever else that would form, H⁺ costs 0.02 eV with the Fermi level at the valence-band top.", "At a charge of −1 the defect can capture a hole from the valence-band top, which frees 1.87 eV. The atoms then rearrange, by 14.8 amu^½ Å in mass-weighted distance, and give 0.84 eV to phonons, so the emission peaks at 1.04 eV. Of that relaxation, 0.21 eV is the correction for the cell's size, mostly for the ions' polarisation beyond it. The motion and its forces are only those within the cell. An atom moves by 1.5 Å or more, so that distance is too long if a like site lies nearer. By the forces that set off that motion, the phonons' mean energy is 33 meV, and so the Huang–Rhys factor is 25. That makes the band 0.39 eV wide at half its height in the cold, and 0.52 eV at 300 K. The two states' parabolas cross 0.32 eV up, which is the classical barrier to capture without light. Any error in HSE06's gap passes into these energies. This capture is at the level (0/−1), 1.87 eV above the valence-band top and 1.75 eV below the conduction-band bottom. That isn't among the levels above, since the state at a charge of 0 misses being stable by 0.07 eV where it comes nearest. In that state, with one unpaired electron and 87% of the atoms' spin on one Ir, it has 1 O at 1.01 Å, and 2 O atoms have moved 0.6 to 0.8 Å off their sites. One pair of parabolas doesn't describe so long a move, so the phonons' energy, the Huang–Rhys factor and the barrier can't be trusted. The hole is taken from its band's edge, though by this method it first traps itself in this crystal, by 0.31 eV, which would lower the zero-phonon line by as much. In our tests in GaN, this method's emission peaks were 0.15 to 0.9 eV too low.", "In r²SCAN the lowest state at a charge of −1 came from the proton's own structure, and lies 1.14 eV below the best from the other starting structures. From +1 to that state the H stays bonded to O, and one S–O bond lengthens from 1.63 to 2.47 Å.", "H is bonded at −1 as it is at +1, so it isn't a hydride there, and the two electrons are on the host."], "on_the_method": {"known_error": "This sort of defect wasn't checked systematically, but donors' levels deeper than 0.1 eV were 0.4 eV from measured ones on average, and anion vacancies' 0.6 eV; formation energies were 0.5 eV off for Schottky and Frenkel pairs, nearly all in halides, and a like calculation of neutral oxygen vacancies was 0.8 eV off."}}, "run_times": {"this_property": ["Our DFT code, r²SCAN single point (12 atoms, 64 k-points): 7 s on 4 vCPUs (Intel Xeon 6975P-C).", "Our DFT code, HSE06 single point with band energies (12 atoms, 64 k-points, bands at 3 k-points): 55 s on 16 vCPUs (Intel Xeon).", "Our DFT code, r²SCAN single point with band energies (12 atoms, 147 k-points, bands at 4 k-points): 7 s on 4 vCPUs (AMD EPYC 9R45).", "Our DFT code, r²SCAN DFPT Γ-point phonons, permittivity and Born charges with their ground state (12 atoms, 96 k-points, further k-points of its own for the field's response): 40 s on 16 vCPUs (AMD EPYC).", "pydefect, finite-size charge corrections, 14 runs: 2 to 4 s each on 4 vCPUs, summing to 34 s.", "Its runs, timed or not, include those on the perfect crystal, and any on an element, but not those behind its hull of competing phases."]}}